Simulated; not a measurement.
{"formula": "BiInSe2", "space_group": "R3m", "property": "electric field gradients and quadrupole couplings", "method": {"name": "r²SCAN+rVV10", "program": "dft", "known_error": "In our tests on 74 crystals, 83 quadrupole couplings of various elements lay typically 10% from the measured ones, and within 25% four times in five, though small ones can be far off."}, "notes": ["The gradients are for atoms at rest. Vzz is the tensor's principal value of largest size. A coupling is the size of eQVzz/h, for the isotope's tabulated quadrupole moment Q (Stone, IAEA, INDC(NDS)-0833, 2021, and for Bi arXiv:2503.19488). A site's number counts its element's sites in the structure's order. The gradients are calculated with harder PAW data than usual, which can change the gradients at elements other than Bi by about a tenth.", "Spin–orbit coupling is left out, which can move the gradients at and beside Bi and In. In our tests it moved some heavy elements' by next to nothing, and Bi's in Bi₂Se₃ by over half.", "The remaining notes are on the crystal's structure and ground state.", "The ground state's two gaps alone don't show whether spin–orbit coupling has inverted the bands.", "Without spin–orbit coupling, the gap in r²SCAN+rVV10 of a compound of Pb, Bi or Po can be far wider than the real one, as it is in PbTe and Bi₂Te₃.", "With spin–orbit coupling a gap in r²SCAN+rVV10 is usually too narrow, unless the bands are inverted, so it needn't be nearer the real one than the gap without."], "values": {"sites": {"Bi": {"Vzz_1e21_V_per_m2": 1.73, "asymmetry": 0.0, "Vzz_axis": "along c", "isotope": "209Bi", "quadrupole_coupling_size_MHz": 17.7, "highest_NQR_line_MHz": 2.94}, "In": {"Vzz_1e21_V_per_m2": -3.52, "asymmetry": 0.0, "isotope": "115In", "quadrupole_coupling_size_MHz": 65.7, "highest_NQR_line_MHz": 10.9}, "Se1": {"Vzz_1e21_V_per_m2": 0.36, "asymmetry": 0.0}, "Se2": {"Vzz_1e21_V_per_m2": 3.58, "asymmetry": 0.0}}}, "structure": {"cell": {"a": 4.157, "c": 23.44}, "sites": [["Bi", "3a", 0, 0, 0], ["In", "3a", 0, 0, 0.1759], ["Se", "3a", 0, 0, 0.4023], ["Se", "3a", 0, 0, 0.5879]], "relaxed_in": "r²SCAN+rVV10", "starting_structure": "a calculated one from the Alexandria database"}, "ground_state": {"method": "r²SCAN+rVV10", "program": "dft", "energy_above_hull_meV_per_atom": 115, "magnetic_order": "none"}, "notes_on_the_results": {"notes": ["By Löwdin's projections, Bi's p orbital along the axis of Vzz holds 0.76 electrons, and the two across it 0.79 each on average. These counts move charge from anions to cations, so they compare only between sites with like neighbours, and to about 0.03 electron. In our tests an imbalance of under 0.2 electron followed the gradient poorly.", "The remaining notes are on the crystal's structure and ground state.", "Another structure of this formula, one built by analogy with a form of TlBiSe₂, in space group R-3m, lies 26 meV per atom below the crystal."]}, "run_times": {"this_property": ["r²SCAN+rVV10 single point with electric field gradients (4 atoms, 392 k-points, 800 eV cutoff): 36 s on 4 vCPUs (AMD EPYC).", "r²SCAN+rVV10 single point (4 atoms, 392 k-points): 14 s on 4 vCPUs (AMD EPYC).", "Together these used 3.3 vCPU-minutes."]}}